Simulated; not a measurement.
{"formula": "NiRh6Pt5", "space_group": "Immm", "property": "electric field gradients and quadrupole couplings", "method": {"name": "r²SCAN", "program": "our DFT code", "known_error": "These runs use our DFT code's usual PAW data, as the ground state did."}, "notes": ["The gradients are for atoms at rest. Vzz is the tensor's principal value of largest size. A coupling is the size of eQVzz/h, for the isotope's tabulated quadrupole moment Q (Stone, IAEA, INDC(NDS)-0833, 2021). A site's number counts its element's sites in the structure's order.", "Spin–orbit coupling is left out, which can move the gradients at and beside Pt. In our tests it moved some heavy elements' by next to nothing, and Bi's in Bi₂Se₃ by over half.", "The gradients are those of the magnetic state, whose order, uneven filling of the orbitals or slight distortion can give a site a gradient or an asymmetry that the structure's symmetry forbids. Where it makes a site's atoms differ, the largest is given. An NQR line leaves out the hyperfine field of that order, which would split it.", "The remaining notes are on the crystal's structure and ground state.", "r²SCAN can give a metal moments that are too large, or that the real one lacks, and can choose the wrong order."], "caution": "Some of these results are doubtful; see the notes after them.", "structure": {"cell": {"a": 3.839, "b": 7.723, "c": 11.508}, "sites": [["Ni", "2a", 0, 0, 0], ["Rh", "4h", 0, 0.2565, 0.5], ["Rh", "8l", 0, 0.2465, 0.1651], ["Pt", "2d", 0.5, 0, 0.5], ["Pt", "4i", 0, 0, 0.3347], ["Pt", "4j", 0.5, 0, 0.1625]], "relaxed_in": "r²SCAN", "starting_structure": "a calculated one from the Alexandria database"}, "values": {"sites": {"Ni": {"Vzz_1e21_V_per_m2": -2.91, "asymmetry": 0.13, "isotope": "61Ni", "quadrupole_coupling_size_MHz": 11.4, "highest_NQR_line_MHz": 5.71}, "Rh1": {"Vzz_1e21_V_per_m2": 0.79, "asymmetry": 0.44}, "Rh2": {"Vzz_1e21_V_per_m2": -0.76, "asymmetry": 0.15}, "Pt1": {"Vzz_1e21_V_per_m2": -1.23, "asymmetry": 0.27, "Vzz_axis": "along b"}, "Pt2": {"Vzz_1e21_V_per_m2": -0.92, "asymmetry": 0.09, "Vzz_axis": "along c"}, "Pt3": {"Vzz_1e21_V_per_m2": 1.4, "asymmetry": 0.99}}}, "ground_state": {"method": "r²SCAN", "program": "our DFT code", "energy_above_hull_meV_per_atom": 29, "magnetic_order": "ferromagnetic"}, "notes_on_the_results": {"notes": ["At Pt2, a coarser mesh of k-points changes the gradient by 15%.", "By Löwdin's projections in our DFT code, Pt1's d orbitals hold 8.86 electrons, and dxy + dx²−y² − (dxz + dyz)/2 − dz² is −0.04, with z along the axis of Vzz; Pt2's d orbitals hold 8.88 electrons, and dxy + dx²−y² − (dxz + dyz)/2 − dz² is +0.01, with z along the axis of Vzz; Pt3's d orbitals hold 8.86 electrons, and dxy + dx²−y² − (dxz + dyz)/2 − dz² is −0.01, with z along the axis of Vzz. These counts move charge from anions to cations, so they compare only between sites with like neighbours, and to about 0.03 electron. A positive imbalance makes Vzz more positive, but uneven p orbitals, which aren't counted, often outweigh it.", "The gradient at Pt1, Pt2 and Pt3 is what is left of large parts that cancel.", "The gradient at Ni is less sure than the known error says. In our repeats of gradients over 0.3 × 10²¹ V/m² that passed our other checks, our DFT code's and VASP's sizes differed by over a quarter at 17 of 48 sites of Ni, against 4% of the sites of most other elements.", "At Ni, Rh1 and Rh2, a coarser mesh of k-points may change the gradient by up to a quarter, or by 0.04 × 10²¹ V/m² where it is small.", "We haven't compared a gradient at Pt1, Pt2 and Pt3 with measurement, so the known error doesn't cover it.", "Where the asymmetry is near 1, Vzz's sign and axis say little."]}, "run_times": {"this_property": ["Our DFT code, r²SCAN single point with electric field gradients (12 atoms, 1,080 k-points, spin-polarised): 3.3 min on 16 vCPUs (Intel Xeon).", "Our DFT code, r²SCAN single point with electric field gradients on a coarser k-mesh as a check (12 atoms, 540 k-points, spin-polarised): 90 s on 16 vCPUs (Intel Xeon).", "Our DFT code, r²SCAN single point (12 atoms, 540 k-points, spin-polarised): 97 s on 16 vCPUs (Intel Xeon).", "Together these used 1.7 vCPU-hours."]}}